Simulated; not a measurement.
{"series": "Responses to fields and strains: HfO2 with 2 Al on cation sites and 1 anion vacancy, in a cell of 32 formula units, as a (001) film", "what_changes": "the strain", "about": "These values are gathered from the members' own records, and the series may have further members that aren't given here. A pair of members is compared in the methods that have both. The methods disagree on it if two put it in opposite orders, each by more than any stated margin, and it's otherwise too close to tell if one is within that margin. Signs are counted likewise. A percentage is null where the mean size is within the margin. Agreement between methods doesn't show that they're right.", "quantities": [{"quantity": "the polar phase's static permittivity normal to the film", "methods_and_checks": ["DFT, for one domain at 0 K, from structures that the learned potential PET-MAD proposed. Each functional has its own relaxations. Against measurements, the static permittivity of stress-free cells in r²SCAN+rVV10 had errors of −31 to +145% (8 values) in HfO2 and its alloys and −11 to +27% (6 values) in ZrO2 and its alloys."], "members": [{"member": "-3%", "r²SCAN+rVV10": 24.9, "r²SCAN": 25.4, "PBEsol": 26.2, "LDA": 25.3}, {"member": "-2%", "r²SCAN+rVV10": 25.0, "r²SCAN": 26.0, "PBEsol": 25.9, "LDA": 25.2}, {"member": "-1%", "r²SCAN+rVV10": 25.9, "r²SCAN": 26.9, "PBEsol": 26.3, "LDA": 25.3}, {"member": "0%", "r²SCAN+rVV10": 26.5, "r²SCAN": 25.9, "PBEsol": 27.5, "LDA": 25.6}, {"member": "1%", "r²SCAN+rVV10": 25.4, "r²SCAN": 26.0, "PBEsol": 26.5, "LDA": 26.8}, {"member": "2%", "r²SCAN+rVV10": 26.0, "PBEsol": 27.0, "LDA": 25.4}, {"member": "3%", "note": "No value in r²SCAN+rVV10. It relaxed to a structure nearer to the monoclinic phase."}], "agreement": {"margin": 0.3, "all methods": {"on_each_member's_sign": {"agree": 6, "disagree": 0}, "on_each_pair's_order": {"agree": 0, "disagree": 4, "too_close_to_tell": 11}}, "PBEsol against r²SCAN+rVV10": {"on_each_member's_sign": {"agree": 6, "disagree": 0}, "on_each_pair's_order": {"agree": 10, "disagree": 0, "too_close_to_tell": 5}, "mean_difference": 0.95, "mean_absolute_difference_as_percent_of_the_mean_size": 3.7, "mean_absolute_difference_in_changes_between_members_as_percent_of_their_mean_size": 44.3}, "LDA against r²SCAN+rVV10": {"on_each_member's_sign": {"agree": 6, "disagree": 0}, "on_each_pair's_order": {"agree": 3, "disagree": 3, "too_close_to_tell": 9}, "mean_difference": -0.0167, "mean_absolute_difference_as_percent_of_the_mean_size": 2.7, "mean_absolute_difference_in_changes_between_members_as_percent_of_their_mean_size": 133.0}, "r²SCAN against r²SCAN+rVV10": {"on_each_member's_sign": {"agree": 5, "disagree": 0}, "on_each_pair's_order": {"agree": 5, "disagree": 1, "too_close_to_tell": 4}, "mean_difference": 0.5, "mean_absolute_difference_as_percent_of_the_mean_size": 2.9, "mean_absolute_difference_in_changes_between_members_as_percent_of_their_mean_size": 90.2}}}, {"quantity": "the polar phase's e33, in C/m²", "methods_and_checks": ["DFT, for one domain at 0 K, from structures that the learned potential PET-MAD proposed. Each functional has its own relaxations. Signs are for an axis along the polarisation, as counted from the fluorite structure. This quantity wasn't checked against measurements in HfO2 or ZrO2."], "members": [{"member": "-3%", "r²SCAN+rVV10": -0.08, "r²SCAN": -0.03, "PBEsol": 0.05, "LDA": -0.1}, {"member": "-2%", "r²SCAN+rVV10": -0.5, "r²SCAN": -0.58, "PBEsol": -0.4, "LDA": -0.41}, {"member": "-1%", "r²SCAN+rVV10": -1.01, "r²SCAN": -1.06, "PBEsol": -0.89, "LDA": -0.79}, {"member": "0%", "r²SCAN+rVV10": -1.43, "r²SCAN": -1.19, "PBEsol": -1.42, "LDA": -1.25}, {"member": "1%", "r²SCAN+rVV10": -1.49, "r²SCAN": -1.46, "PBEsol": -1.5, "LDA": -1.8}, {"member": "2%", "r²SCAN+rVV10": -1.79, "PBEsol": -1.77, "LDA": -1.78}, {"member": "3%", "note": "No value in r²SCAN+rVV10. It relaxed to a structure nearer to the monoclinic phase."}], "agreement": {"margin": 0.015, "all methods": {"on_each_member's_sign": {"agree": 5, "disagree": 1}, "on_each_pair's_order": {"agree": 14, "disagree": 1}}, "PBEsol against r²SCAN+rVV10": {"on_each_member's_sign": {"agree": 5, "disagree": 1}, "on_each_pair's_order": {"agree": 15, "disagree": 0}, "mean_difference": 0.0617, "mean_absolute_difference_as_percent_of_the_mean_size": 6.2, "mean_absolute_difference_in_changes_between_members_as_percent_of_their_mean_size": 9.3}, "LDA against r²SCAN+rVV10": {"on_each_member's_sign": {"agree": 6, "disagree": 0}, "on_each_pair's_order": {"agree": 14, "disagree": 1}, "mean_difference": 0.0283, "mean_absolute_difference_as_percent_of_the_mean_size": 13.2, "mean_absolute_difference_in_changes_between_members_as_percent_of_their_mean_size": 27.9}, "r²SCAN against r²SCAN+rVV10": {"on_each_member's_sign": {"agree": 5, "disagree": 0}, "on_each_pair's_order": {"agree": 10, "disagree": 0}, "mean_difference": 0.038, "mean_absolute_difference_as_percent_of_the_mean_size": 10.0, "mean_absolute_difference_in_changes_between_members_as_percent_of_their_mean_size": 19.7}}}, {"quantity": "the polar phase's d33 with its plane clamped, in pm/V", "methods_and_checks": ["DFT, for one domain at 0 K, from structures that the learned potential PET-MAD proposed. Each functional has its own relaxations. Signs are for an axis along the polarisation, as counted from the fluorite structure. This quantity wasn't checked against measurements in HfO2 or ZrO2."], "members": [{"member": "-3%", "r²SCAN+rVV10": -0.2, "r²SCAN": -0.1, "PBEsol": 0.11, "LDA": -0.24}, {"member": "-2%", "r²SCAN+rVV10": -1.14, "r²SCAN": -1.49, "PBEsol": -0.95, "LDA": -0.93}, {"member": "-1%", "r²SCAN+rVV10": -2.52, "r²SCAN": -2.89, "PBEsol": -2.26, "LDA": -1.82}, {"member": "0%", "r²SCAN+rVV10": -3.88, "r²SCAN": -3.02, "PBEsol": -4.12, "LDA": -3.08}, {"member": "1%", "r²SCAN+rVV10": -3.87, "r²SCAN": -3.79, "PBEsol": -4.15, "LDA": -5.28}, {"member": "2%", "r²SCAN+rVV10": -4.84, "PBEsol": -5.03, "LDA": -4.89}, {"member": "3%", "note": "No value in r²SCAN+rVV10. It relaxed to a structure nearer to the monoclinic phase."}], "agreement": {"margin": 0.05, "all methods": {"on_each_member's_sign": {"agree": 5, "disagree": 1}, "on_each_pair's_order": {"agree": 13, "disagree": 1, "too_close_to_tell": 1}}, "PBEsol against r²SCAN+rVV10": {"on_each_member's_sign": {"agree": 5, "disagree": 1}, "on_each_pair's_order": {"agree": 14, "disagree": 0, "too_close_to_tell": 1}, "mean_difference": 0.00833, "mean_absolute_difference_as_percent_of_the_mean_size": 8.9, "mean_absolute_difference_in_changes_between_members_as_percent_of_their_mean_size": 14.7}, "LDA against r²SCAN+rVV10": {"on_each_member's_sign": {"agree": 6, "disagree": 0}, "on_each_pair's_order": {"agree": 13, "disagree": 1, "too_close_to_tell": 1}, "mean_difference": 0.035, "mean_absolute_difference_as_percent_of_the_mean_size": 19.5, "mean_absolute_difference_in_changes_between_members_as_percent_of_their_mean_size": 41.3}, "r²SCAN against r²SCAN+rVV10": {"on_each_member's_sign": {"agree": 5, "disagree": 0}, "on_each_pair's_order": {"agree": 9, "disagree": 0, "too_close_to_tell": 1}, "mean_difference": 0.064, "mean_absolute_difference_as_percent_of_the_mean_size": 15.2, "mean_absolute_difference_in_changes_between_members_as_percent_of_their_mean_size": 28.8}}}, {"quantity": "the tetragonal phase's static permittivity normal to the film, with its fourfold axis along the film's normal", "methods_and_checks": ["DFT, for one domain at 0 K, from structures that the learned potential PET-MAD proposed. Each functional has its own relaxations. Against measurements, the static permittivity of stress-free cells in r²SCAN+rVV10 had errors of −31 to +145% (8 values) in HfO2 and its alloys and −11 to +27% (6 values) in ZrO2 and its alloys."], "members": [{"member": "-3%", "note": "In every method the tetragonal cell has distorted with the cell's own period, and only 42 to 46% of the Hf and Zr that could have eight bonds keep them. That can halve its permittivity.", "r²SCAN+rVV10": 19.9, "r²SCAN": 20.5, "PBEsol": 21.5, "LDA": 20.3}, {"member": "-2%", "note": "In every method the tetragonal cell has distorted with the cell's own period, and only 38 to 46% of the Hf and Zr that could have eight bonds keep them. That can halve its permittivity.", "r²SCAN+rVV10": 19.9, "r²SCAN": 20.1, "PBEsol": 21.2, "LDA": 21.3}], "agreement": {"margin": 0.2, "all methods": {"on_each_member's_sign": {"agree": 2, "disagree": 0}, "on_each_pair's_order": {"agree": 0, "disagree": 1}}, "r²SCAN against r²SCAN+rVV10": {"on_each_member's_sign": {"agree": 2, "disagree": 0}, "on_each_pair's_order": {"agree": 0, "disagree": 0, "too_close_to_tell": 1}, "mean_difference": 0.4, "mean_absolute_difference_as_percent_of_the_mean_size": 2.0, "mean_absolute_difference_in_changes_between_members_as_percent_of_their_mean_size": null}, "PBEsol against r²SCAN+rVV10": {"on_each_member's_sign": {"agree": 2, "disagree": 0}, "on_each_pair's_order": {"agree": 0, "disagree": 0, "too_close_to_tell": 1}, "mean_difference": 1.45, "mean_absolute_difference_as_percent_of_the_mean_size": 7.3, "mean_absolute_difference_in_changes_between_members_as_percent_of_their_mean_size": null}, "LDA against r²SCAN+rVV10": {"on_each_member's_sign": {"agree": 2, "disagree": 0}, "on_each_pair's_order": {"agree": 0, "disagree": 0, "too_close_to_tell": 1}, "mean_difference": 0.9, "mean_absolute_difference_as_percent_of_the_mean_size": 4.5, "mean_absolute_difference_in_changes_between_members_as_percent_of_their_mean_size": null}}}, {"quantity": "the monoclinic phase's static permittivity normal to the film, with its long axis (when stress-free) along the film's normal and its twofold axis in the film's plane", "methods_and_checks": ["DFT, for one domain at 0 K, from structures that the learned potential PET-MAD proposed. Each functional has its own relaxations. Against measurements, the static permittivity of stress-free cells in r²SCAN+rVV10 had errors of −31 to +145% (8 values) in HfO2 and its alloys and −11 to +27% (6 values) in ZrO2 and its alloys."], "members": [{"member": "-3%", "r²SCAN+rVV10": 14.5, "r²SCAN": 14.8, "PBEsol": 15.2, "LDA": 14.5}, {"member": "-2%", "r²SCAN+rVV10": 15.2, "r²SCAN": 15.3, "PBEsol": 16.0, "LDA": 14.9}, {"member": "-1%", "r²SCAN+rVV10": 14.7, "r²SCAN": 14.9, "PBEsol": 15.4, "LDA": 15.0}, {"member": "0%", "r²SCAN+rVV10": 14.6, "r²SCAN": 14.9, "PBEsol": 15.3, "LDA": 14.7}], "agreement": {"margin": 0.2, "all methods": {"on_each_member's_sign": {"agree": 4, "disagree": 0}, "on_each_pair's_order": {"agree": 1, "disagree": 0, "too_close_to_tell": 5}}, "r²SCAN against r²SCAN+rVV10": {"on_each_member's_sign": {"agree": 4, "disagree": 0}, "on_each_pair's_order": {"agree": 3, "disagree": 0, "too_close_to_tell": 3}, "mean_difference": 0.225, "mean_absolute_difference_as_percent_of_the_mean_size": 1.5, "mean_absolute_difference_in_changes_between_members_as_percent_of_their_mean_size": 31.8}, "PBEsol against r²SCAN+rVV10": {"on_each_member's_sign": {"agree": 4, "disagree": 0}, "on_each_pair's_order": {"agree": 3, "disagree": 0, "too_close_to_tell": 3}, "mean_difference": 0.725, "mean_absolute_difference_as_percent_of_the_mean_size": 4.9, "mean_absolute_difference_in_changes_between_members_as_percent_of_their_mean_size": 13.6}, "LDA against r²SCAN+rVV10": {"on_each_member's_sign": {"agree": 4, "disagree": 0}, "on_each_pair's_order": {"agree": 1, "disagree": 0, "too_close_to_tell": 5}, "mean_difference": 0.025, "mean_absolute_difference_as_percent_of_the_mean_size": 1.2, "mean_absolute_difference_in_changes_between_members_as_percent_of_their_mean_size": 86.4}}}, {"quantity": "the tetragonal phase's static permittivity normal to the film, with its fourfold axis in the film's plane", "methods_and_checks": ["DFT, for one domain at 0 K, from structures that the learned potential PET-MAD proposed. Each functional has its own relaxations. Against measurements, the static permittivity of stress-free cells in r²SCAN+rVV10 had errors of −31 to +145% (8 values) in HfO2 and its alloys and −11 to +27% (6 values) in ZrO2 and its alloys."], "members": [{"member": "-1%", "note": "In every method the tetragonal cell has distorted with the cell's own period, and only 46 to 50% of the Hf and Zr that could have eight bonds keep them. That can halve its permittivity.", "r²SCAN+rVV10": 31.1, "r²SCAN": 32.8, "PBEsol": 33.7, "LDA": 31.1}, {"member": "0%", "note": "In every method the tetragonal cell has distorted with the cell's own period, and only 46% of the Hf and Zr that could have eight bonds keep them. That can halve its permittivity.", "r²SCAN+rVV10": 32.5, "r²SCAN": 34.1, "PBEsol": 35.1, "LDA": 32.2}, {"member": "1%", "note": "In every method the tetragonal cell has distorted with the cell's own period, and only 46 to 50% of the Hf and Zr that could have eight bonds keep them. That can halve its permittivity.", "r²SCAN+rVV10": 33.8, "r²SCAN": 35.1, "PBEsol": 36.6, "LDA": 33.7}, {"member": "2%", "note": "In every method the tetragonal cell has distorted with the cell's own period, and only 34 to 50% of the Hf and Zr that could have eight bonds keep them. That can halve its permittivity.", "r²SCAN+rVV10": 34.5, "r²SCAN": 37.3, "PBEsol": 36.5, "LDA": 34.8}, {"member": "3%", "note": "In every method the tetragonal cell has distorted with the cell's own period, and only 15% of the Hf and Zr that could have eight bonds keep them. That can halve its permittivity.", "r²SCAN+rVV10": 26.8, "LDA": 25.5}], "agreement": {"margin": 0.3, "all methods": {"on_each_member's_sign": {"agree": 5, "disagree": 0}, "on_each_pair's_order": {"agree": 9, "disagree": 0, "too_close_to_tell": 1}}, "LDA against r²SCAN+rVV10": {"on_each_member's_sign": {"agree": 5, "disagree": 0}, "on_each_pair's_order": {"agree": 10, "disagree": 0}, "mean_difference": -0.28, "mean_absolute_difference_as_percent_of_the_mean_size": 1.3, "mean_absolute_difference_in_changes_between_members_as_percent_of_their_mean_size": 19.3}, "r²SCAN against r²SCAN+rVV10": {"on_each_member's_sign": {"agree": 4, "disagree": 0}, "on_each_pair's_order": {"agree": 6, "disagree": 0}, "mean_difference": 1.85, "mean_absolute_difference_as_percent_of_the_mean_size": 5.6, "mean_absolute_difference_in_changes_between_members_as_percent_of_their_mean_size": 40.0}, "PBEsol against r²SCAN+rVV10": {"on_each_member's_sign": {"agree": 4, "disagree": 0}, "on_each_pair's_order": {"agree": 5, "disagree": 0, "too_close_to_tell": 1}, "mean_difference": 2.5, "mean_absolute_difference_as_percent_of_the_mean_size": 7.6, "mean_absolute_difference_in_changes_between_members_as_percent_of_their_mean_size": 20.9}}}, {"quantity": "the monoclinic phase's static permittivity normal to the film, with its long axis (when stress-free) in the film's plane and its twofold axis in the film's plane", "methods_and_checks": ["DFT, for one domain at 0 K, from structures that the learned potential PET-MAD proposed. Each functional has its own relaxations. Against measurements, the static permittivity of stress-free cells in r²SCAN+rVV10 had errors of −31 to +145% (8 values) in HfO2 and its alloys and −11 to +27% (6 values) in ZrO2 and its alloys."], "members": [{"member": "1%", "r²SCAN+rVV10": 19.4, "r²SCAN": 19.8, "PBEsol": 20.4, "LDA": 19.6}, {"member": "2%", "r²SCAN+rVV10": 19.2, "r²SCAN": 19.6, "PBEsol": 20.2, "LDA": 19.4}, {"member": "3%", "r²SCAN+rVV10": 19.1, "r²SCAN": 19.4, "PBEsol": 20.0, "LDA": 19.2}], "agreement": {"margin": 0.2, "all methods": {"on_each_member's_sign": {"agree": 3, "disagree": 0}, "on_each_pair's_order": {"agree": 1, "disagree": 0, "too_close_to_tell": 2}}, "r²SCAN against r²SCAN+rVV10": {"on_each_member's_sign": {"agree": 3, "disagree": 0}, "on_each_pair's_order": {"agree": 1, "disagree": 0, "too_close_to_tell": 2}, "mean_difference": 0.367, "mean_absolute_difference_as_percent_of_the_mean_size": 1.9, "mean_absolute_difference_in_changes_between_members_as_percent_of_their_mean_size": null}, "PBEsol against r²SCAN+rVV10": {"on_each_member's_sign": {"agree": 3, "disagree": 0}, "on_each_pair's_order": {"agree": 1, "disagree": 0, "too_close_to_tell": 2}, "mean_difference": 0.967, "mean_absolute_difference_as_percent_of_the_mean_size": 5.0, "mean_absolute_difference_in_changes_between_members_as_percent_of_their_mean_size": null}, "LDA against r²SCAN+rVV10": {"on_each_member's_sign": {"agree": 3, "disagree": 0}, "on_each_pair's_order": {"agree": 1, "disagree": 0, "too_close_to_tell": 2}, "mean_difference": 0.167, "mean_absolute_difference_as_percent_of_the_mean_size": 0.9, "mean_absolute_difference_in_changes_between_members_as_percent_of_their_mean_size": null}}}]}